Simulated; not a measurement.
{"material": "amorphous SiO₂/largely crystalline HfO₂ with an oxide layer of 50% Mg and 50% Sc, at 10.9×10¹⁴ cations/cm²", "family": "thinner and thicker dipole layers between amorphous silica and largely crystalline hafnia", "design": {"dopant": "Sc", "codopant": "Mg", "share": 50, "cations": 12}, "added_cations_1e14_per_cm2": {"Mg": 5.44, "Sc": 5.44}, "method": "Learned potentials made this structure. NEP89 quenched the two films, and PET-MAD relaxed them, and then, with every mass set to 25 u, melted the middle of the stack at 5000 K, held it at 3200 K for 4.5 ps, cooled it to 1400 K in 9 ps and then to 100 K, and relaxed it. r²SCAN at 500 eV (PAW, Γ point, dipole correction) then relaxed it for up to 12 steps, towards 0.12 eV/Å. Atoms tagged 0 stayed where the potentials put them, and those tagged 2 moved as one body. The undoped stacks' and crystalline oxides' values were calculated beforehand in the DFT code, with the same PAW files. A threshold shift is the vacuum step of a blank, which is the same stack with a layer of HfO₂, less this stack's. The blank's layer has as many cations as this one. What HSE06 adds to the blank is taken from a blank with eight. No cell was tested for whether bonds still join the silica to the hafnia.", "check_against_measurements": "At this dose the method failed its check. With La, Al and Y, mean shifts from the blank were 0.37 V off, where predicting no shift gives 0.29, though the three came out in the measured order. From the stack with no layer, which wasn't the check's zero, they were 0.20 V off. The measured values were interpolated or scaled from other doses, and the other elements and quantities are unchecked at this one. Measured with Mg alone, in other stacks: −0.2 V (Ritzenthaler et al., ICICDT 2015) and −0.5 V (Sato et al., VLSI Symposium 2008), both at unknown doses. Measured with Sc alone, in other stacks: −0.05 V for a whole film of its oxide, with fixed charge taken out (Adachi et al., ECS Transactions 11(4), 157, 2007).", "limits": "There is no silicon channel, gate metal or fixed charge, and the layer was put at the interface by hand. The potentials have no explicit long-range electrostatics. PET-MAD's energies favour large dipoles more than r²SCAN's do, so it probably exaggerates differences between layers. The slab's free faces can set its gap. The melt's height is fixed by an assumed volume for each oxide, which the added thickness mostly repeats.", "note": "This is one small glass. Its step scatters from glass to glass by 0.6 to 1.2 V, depending on the layer, so only the mean of many is a prediction. A state's shares are as the DFT code divides it among the atoms, and another division would give other shares.", "zero_of_the_shifts": "The blank only adds HfO₂ to HfO₂, which should shift nothing, yet its vacuum step lies 0.41 ± 0.05 V from that of the stack with no layer, for an unknown cause. So the zero of these shifts is unsure by about that much, and those from the blank were mostly more negative than the measured ones.", "threshold_shift_of_all_cells_V": {"mean": -0.558, "standard_error": 0.078, "cells": 127, "mean_from_the_stack_with_no_layer": -0.146}, "r2SCAN": {"vacuum_step_hafnia_less_silica_eV": -1.325, "slab_gap_eV": 3.638, "highest_filled_state_shares": {"Si": 0.01, "O": 0.9, "Hf": 0.0, "Sc": 0.07, "Mg": 0.02}, "lowest_empty_state_shares": {"Si": 0.01, "O": 0.44, "Hf": 0.5, "Sc": 0.03, "Mg": 0.02}, "threshold_shift_V": -0.587, "largest_force_left_eV_per_angstrom": 0.46, "dopants": {"Mg": {"effective_coordination_number": 4.47, "oxygen_bond_angstrom": 2.043, "share_of_its_oxygens_on_Si": 0.33, "share_of_its_oxygens_on_Hf": 0.58}, "Sc": {"effective_coordination_number": 3.92, "oxygen_bond_angstrom": 2.011, "share_of_its_oxygens_on_Si": 0.68, "share_of_its_oxygens_on_Hf": 0.23}}, "Si_O_Si_bridges": 38, "oxygens_on_one_Si": 20, "O_O_bonds": 0}, "structure_from_the_learned_potentials": {"cell_angstrom": [10.5, 10.5, 29.0], "elements": "Si O Si O O O O O O Si O O O O Si Si O Si O Si O O O O Si O Si Si O O Si O O Si Si Si O O O Si O Si O O O Si Si Si Si O O O O O O O O O O O Si Si O O Si O O Si O O O O O O O Hf Hf O O Hf O O O Hf O O Hf O Hf O O Hf O Hf O O Hf Hf O O Hf O O Hf O O O O Hf Hf Hf O O O O O Hf O Hf O O O O O O O O Hf Hf O O O Hf Hf Hf O O O O O O Hf Hf O O O Sc Mg O Sc O O O O Mg O Sc Mg Mg Mg Sc Mg O O O O Sc O Sc O O", "tags": "000101000011010100011110011110011111011001010010000110010001110111100011112121111121212121212111112212112121222211122122222112111221221212221222111111111111111111111111111", "positions_angstrom": [[9.522, 5.212, 6.313], [1.116, 10.161, 7.524], [8.882, 2.516, 6.307], [0.576, 5.922, 15.01], [2.77, 6.05, 5.481], [10.415, 8.302, 13.006], [8.828, 3.955, 5.53], [6.67, 3.954, 8.879], [2.35, 8.626, 5.599], [1.227, 9.735, 5.934], [4.706, 7.92, 15.9], [8.028, 7.959, 12.232], [7.623, 1.512, 6.04], [4.188, 8.397, 9.846], [9.323, 7.994, 6.253], [3.385, 4.452, 9.095], [2.025, 3.406, 5.218], [4.542, 7.228, 8.764], [2.175, 1.933, 7.269], [2.757, 9.158, 10.084], [8.844, 1.37, 10.356], [0.714, 1.829, 9.393], [3.401, 1.625, 12.441], [5.944, 7.46, 7.945], [6.15, 8.318, 6.565], [7.887, 0.048, 12.931], [1.081, 1.297, 15.136], [10.424, 8.155, 9.293], [2.722, 0.19, 9.435], [8.635, 5.38, 7.681], [1.447, 2.0, 5.812], [7.228, 9.784, 10.52], [6.261, 2.232, 10.881], [2.193, 6.2, 15.026], [9.506, 7.27, 12.08], [10.012, 2.523, 10.297], [1.71, 0.561, 5.091], [4.261, 3.076, 9.364], [5.706, 9.013, 12.765], [3.375, 7.465, 6.049], [9.518, 6.581, 5.471], [9.301, 2.663, 16.392], [7.717, 8.217, 6.145], [4.383, 5.748, 9.367], [3.365, 7.484, 7.675], [2.111, 4.739, 6.195], [3.302, 8.694, 16.108], [8.258, 4.146, 8.656], [6.875, 0.624, 7.206], [3.033, 4.495, 7.49], [9.944, 7.774, 7.759], [8.263, 3.52, 13.409], [0.266, 2.792, 11.724], [5.924, 9.937, 6.658], [8.842, 2.826, 7.904], [9.799, 9.587, 9.736], [4.935, 7.755, 5.594], [0.576, 4.932, 6.693], [10.242, 9.147, 5.565], [1.527, 8.272, 9.471], [8.442, 10.442, 9.653], [5.816, 2.64, 9.399], [5.98, 1.523, 8.198], [9.9, 7.161, 10.489], [7.144, 9.325, 12.103], [9.224, 3.945, 9.987], [2.498, 2.07, 15.004], [1.67, 0.915, 8.422], [10.326, 1.927, 5.935], [8.086, 10.448, 8.051], [2.222, 4.273, 10.151], [1.989, 7.633, 16.024], [5.903, 2.039, 14.195], [8.51, 6.389, 19.965], [1.406, 4.728, 23.904], [3.268, 7.784, 19.787], [8.411, 6.173, 22.374], [9.095, 9.003, 15.758], [10.427, 2.577, 15.145], [8.584, 9.989, 17.625], [8.346, 1.341, 20.383], [1.36, 1.175, 20.219], [6.654, 2.337, 21.898], [1.372, 10.478, 18.443], [1.399, 2.284, 23.842], [6.901, 8.81, 17.646], [3.155, 3.58, 23.481], [1.556, 8.944, 19.779], [6.656, 3.587, 23.485], [3.238, 6.456, 18.335], [4.909, 9.978, 23.901], [10.034, 2.391, 19.733], [10.153, 7.58, 21.883], [2.969, 2.643, 19.836], [6.705, 1.048, 18.256], [10.378, 8.748, 17.874], [8.529, 5.164, 18.092], [4.824, 0.199, 18.254], [6.659, 10.307, 22.088], [8.412, 9.985, 23.899], [4.791, 5.108, 18.512], [3.159, 5.051, 22.089], [4.98, 8.94, 19.504], [6.643, 2.327, 19.837], [10.156, 10.306, 22.077], [4.959, 3.67, 19.88], [3.154, 2.33, 21.893], [8.492, 6.343, 16.292], [4.909, 0.921, 22.379], [10.159, 8.834, 23.467], [1.407, 0.918, 22.366], [10.148, 2.334, 21.887], [8.103, 3.684, 19.38], [6.614, 6.168, 18.138], [3.026, 1.274, 18.359], [8.407, 2.292, 23.85], [4.909, 6.169, 22.377], [8.491, 8.938, 19.614], [3.16, 8.832, 23.471], [6.669, 7.585, 21.892], [3.163, 7.578, 21.888], [3.161, 10.303, 22.08], [4.903, 4.73, 23.909], [3.014, 3.937, 18.184], [4.866, 1.139, 20.165], [1.408, 7.537, 23.836], [4.752, 1.155, 16.447], [10.242, 7.7, 19.729], [10.194, 7.366, 16.284], [8.419, 7.541, 23.849], [6.658, 5.057, 22.095], [3.197, 9.636, 14.765], [8.407, 0.925, 22.372], [1.408, 6.164, 22.37], [6.761, 7.806, 19.568], [4.902, 2.287, 23.854], [1.399, 6.478, 20.281], [4.914, 7.538, 23.847], [8.408, 4.735, 23.906], [10.158, 5.051, 22.085], [4.995, 6.457, 20.237], [6.664, 8.835, 23.477], [10.154, 3.581, 23.477], [1.41, 9.978, 23.892], [10.365, 6.186, 18.093], [8.497, 1.241, 16.376], [10.102, 4.005, 13.196], [6.606, 7.29, 16.345], [3.035, 4.969, 15.561], [7.098, 2.027, 12.66], [5.392, 3.829, 17.018], [9.984, 0.72, 18.594], [8.096, 3.776, 16.227], [2.564, 9.293, 11.662], [2.416, 2.591, 11.125], [0.661, 0.24, 13.97], [4.106, 1.059, 14.043], [1.564, 5.213, 18.747], [9.397, 9.824, 13.976], [7.679, 5.034, 14.66], [1.805, 8.997, 13.33], [6.468, 2.18, 16.205], [6.342, 6.409, 14.525], [1.176, 3.648, 19.906], [3.182, 9.351, 17.589], [2.849, 6.997, 13.74], [4.941, 7.512, 13.859], [10.013, 3.311, 17.73], [3.587, 3.128, 16.439], [1.018, 0.517, 16.524], [9.512, 5.811, 12.746]]}, "structure_after_r2SCAN": {"cell_angstrom": [10.5, 10.5, 29.0], "elements": "Si O Si O O O O O O Si O O O O Si Si O Si O Si O O O O Si O Si Si O O Si O O Si Si Si O O O Si O Si O O O Si Si Si Si O O O O O O O O O O O Si Si O O Si O O Si O O O O O O O Hf Hf O O Hf O O O Hf O O Hf O Hf O O Hf O Hf O O Hf Hf O O Hf O O Hf O O O O Hf Hf Hf O O O O O Hf O Hf O O O O O O O O Hf Hf O O O Hf Hf Hf O O O O O O Hf Hf O O O Sc Mg O Sc O O O O Mg O Sc Mg Mg Mg Sc Mg O O O O Sc O Sc O O", "tags": "000101000011010100011110011110011111011001010010000110010001110111100011112121111121212121212111112212112121222211122122222112111221221212221222111111111111111111111111111", "positions_angstrom": [[9.522, 5.212, 6.313], [1.116, 10.161, 7.524], [8.882, 2.516, 6.307], [0.431, 5.439, 14.333], [2.77, 6.05, 5.481], [10.034, 8.008, 13.288], [8.828, 3.955, 5.53], [6.67, 3.954, 8.879], [2.35, 8.626, 5.599], [1.227, 9.735, 5.934], [4.412, 7.558, 15.285], [7.765, 7.972, 12.0], [7.623, 1.512, 6.04], [4.203, 8.405, 9.834], [9.323, 7.994, 6.253], [3.368, 4.49, 9.084], [2.025, 3.406, 5.218], [4.542, 7.228, 8.764], [2.175, 1.933, 7.269], [2.744, 9.142, 10.014], [8.823, 1.372, 10.372], [0.685, 1.809, 9.352], [3.495, 1.44, 11.938], [5.944, 7.46, 7.945], [6.15, 8.318, 6.565], [7.704, 0.006, 12.801], [0.984, 1.133, 14.513], [10.388, 8.149, 9.313], [2.734, 0.158, 9.379], [8.635, 5.38, 7.681], [1.447, 2.0, 5.812], [7.097, 9.855, 10.384], [6.173, 2.203, 10.771], [2.007, 5.878, 14.358], [9.182, 7.208, 12.069], [10.008, 2.502, 10.277], [1.71, 0.561, 5.091], [4.22, 3.11, 9.287], [5.456, 9.132, 12.538], [3.375, 7.465, 6.049], [9.518, 6.581, 5.471], [9.2, 2.451, 15.734], [7.717, 8.217, 6.145], [4.385, 5.766, 9.399], [3.365, 7.484, 7.675], [2.111, 4.739, 6.195], [3.026, 8.306, 15.563], [8.258, 4.146, 8.656], [6.875, 0.624, 7.206], [3.033, 4.495, 7.49], [9.944, 7.774, 7.759], [8.218, 3.401, 13.066], [0.344, 2.804, 11.638], [5.924, 9.937, 6.658], [8.842, 2.826, 7.904], [9.743, 9.568, 9.771], [4.935, 7.755, 5.594], [0.576, 4.932, 6.693], [10.242, 9.147, 5.565], [1.497, 8.251, 9.428], [8.407, 10.459, 9.642], [5.76, 2.661, 9.328], [5.98, 1.523, 8.198], [9.904, 7.2, 10.592], [6.942, 9.364, 11.938], [9.233, 3.938, 9.976], [2.433, 1.774, 14.369], [1.67, 0.915, 8.422], [10.326, 1.927, 5.935], [8.086, 10.448, 8.051], [2.192, 4.35, 10.124], [1.693, 7.284, 15.359], [5.681, 1.996, 13.807], [8.235, 6.121, 19.286], [1.156, 4.461, 23.144], [2.935, 7.503, 19.033], [8.162, 5.906, 21.614], [8.44, 8.764, 15.393], [10.393, 2.456, 14.555], [8.167, 9.823, 17.146], [8.092, 1.077, 19.624], [1.094, 0.902, 19.482], [6.405, 2.07, 21.138], [1.12, 10.17, 17.756], [1.15, 2.018, 23.081], [6.283, 8.753, 17.108], [2.905, 3.314, 22.72], [1.236, 8.658, 19.139], [6.406, 3.32, 22.724], [2.969, 6.122, 17.601], [4.66, 9.712, 23.14], [9.837, 2.121, 19.003], [9.903, 7.313, 21.123], [2.762, 2.323, 19.045], [6.632, 0.827, 17.485], [10.222, 8.441, 17.113], [8.208, 4.972, 17.371], [4.716, -0.194, 17.555], [6.41, 10.04, 21.327], [8.162, 9.718, 23.138], [4.549, 4.83, 17.809], [2.91, 4.784, 21.328], [4.636, 8.654, 19.02], [6.425, 2.127, 19.093], [9.906, 10.04, 21.317], [4.687, 3.41, 19.198], [2.904, 2.063, 21.132], [8.193, 6.15, 15.547], [4.66, 0.655, 21.618], [9.91, 8.567, 22.706], [1.157, 0.652, 21.606], [9.898, 2.067, 21.127], [7.904, 3.442, 18.629], [6.344, 6.009, 17.412], [2.83, 0.83, 17.722], [8.158, 2.025, 23.09], [4.66, 5.903, 21.617], [8.194, 8.613, 18.817], [2.911, 8.566, 22.71], [6.42, 7.318, 21.132], [2.913, 7.312, 21.128], [2.912, 10.036, 21.32], [4.654, 4.464, 23.148], [2.842, 3.575, 17.357], [4.761, 0.852, 19.39], [1.159, 7.27, 23.076], [4.625, 0.751, 15.82], [10.005, 7.375, 18.952], [9.858, 7.21, 15.498], [8.169, 7.274, 23.089], [6.409, 4.791, 21.335], [2.919, 9.36, 14.327], [8.157, 0.659, 21.612], [1.159, 5.898, 21.61], [6.384, 7.527, 18.928], [4.652, 2.021, 23.094], [1.131, 6.167, 19.492], [4.665, 7.271, 23.087], [8.159, 4.469, 23.145], [9.908, 4.785, 21.324], [4.744, 6.153, 19.488], [6.415, 8.568, 22.716], [9.905, 3.314, 22.716], [1.16, 9.712, 23.131], [10.059, 5.898, 17.312], [8.446, 0.997, 15.51], [10.031, 4.028, 12.985], [6.389, 7.245, 15.639], [2.982, 4.72, 14.83], [7.053, 1.956, 12.439], [5.35, 3.505, 16.474], [9.726, 0.408, 17.904], [8.001, 3.572, 15.684], [2.526, 9.201, 11.586], [2.364, 2.656, 11.061], [0.42, 0.101, 13.383], [4.123, 0.643, 13.437], [1.306, 4.866, 17.926], [9.086, 10.088, 14.068], [7.507, 5.045, 13.936], [1.467, 8.817, 13.049], [6.355, 1.898, 15.667], [6.053, 6.317, 13.793], [1.021, 3.364, 19.182], [2.921, 8.904, 17.058], [2.564, 6.765, 13.094], [4.608, 7.362, 13.21], [9.957, 2.945, 17.084], [3.597, 2.901, 15.598], [0.801, 0.269, 15.848], [8.94, 5.729, 12.599]]}, "run_times": ["melt and quench of 2 cells with the learned potential PET-MAD, 64 runs (171 atoms): 2,186 to 6,576 s each on 4 vCPUs (AMD EPYC, Intel Xeon).", "r²SCAN relaxation, 127 runs (171 atoms): 106 to 808 s each on 16 vCPUs (AMD EPYC, Intel Xeon).", "HSE06 single point, 4 runs (171 atoms): 643 to 748 s each on 16 vCPUs (AMD EPYC)."]}